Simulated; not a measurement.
{"formula": "CaSi2B2O8", "space_group": "Pnma", "property": "elastic stiffness", "method": {"name": "r²SCAN, from the stresses under strains of about 1% with the atoms relaxed, at 0 K", "program": "dft", "known_error": "In our tests of r²SCAN on semiconductors and insulators without moments, the bulk modulus was typically 6% from the measured one (167 crystals), and the shear modulus 4%, mostly too high (57)."}, "notes": ["The constants are the independent ones, in Voigt's notation, with x along a and y in the plane of a and b.", "The first three moduli are a polycrystal's, as Hill's means of Reuss's and Voigt's bounds, and they give the sound speeds and the Debye temperature. The hydrostatic bulk modulus is a single crystal's, in the limit of zero pressure. The minimum conductivity is Cahill's estimate of what vibrations alone would carry in the same solid fully disordered, at high temperature, and isn't the crystal's.", "An elastically stable crystal can still have unstable vibrations.", "The remaining notes are on the crystal's structure and ground state.", "The gap in r²SCAN is typically 20 to 30% too narrow, by our tests."], "values": {"bulk_modulus_GPa": 111, "shear_modulus_GPa": 68.9, "young_modulus_GPa": 171, "poisson_ratio": 0.24, "elastically_stable": true, "elastic_constants_GPa": {"C11": 148, "C12": 79.7, "C13": 62.3, "C22": 237, "C23": 60.6, "C33": 230, "C44": 65.6, "C55": 90.0, "C66": 61.5}, "density_g_per_cm3": 2.99, "hydrostatic_bulk_modulus_GPa": 109, "bulk_modulus_bounds_GPa": [109, 113], "shear_modulus_bounds_GPa": [66.9, 70.9], "universal_anisotropy_index": 0.34, "bulk_over_shear_modulus": 1.61, "young_moduli_along_x_y_z_GPa": [113, 191, 200], "linear_compressibilities_along_x_y_z_per_TPa": [4.6, 2.01, 2.57], "longitudinal_sound_speed_km_per_s": 8.23, "transverse_sound_speed_km_per_s": 4.8, "mean_sound_speed_km_per_s": 5.32, "debye_temperature_K": 724, "minimum_lattice_thermal_conductivity_W_per_m_K": 2.1}, "measured": ["The measured Debye temperature is 723 K, from the elastic constants, on a single crystal (assessed by Robie, USGS Open-File Report 88-663, 1988).", "Measured: bulk modulus 113.6 GPa (danburite, single crystal, isothermal, K' fixed at 4, single-crystal X-ray diffraction).", "Measured: bulk modulus 113.6 GPa (danburite, single crystal, 298 K, pressure derivative fixed at 4, single-crystal X-ray diffraction).", "Measured: density 3 g/cm³ (danburite, 298 K, specific gravity).", "Measured: density 3 g/cm³ (danburite, single crystal).", "Measured: density 3 g/cm³ (danburite, 298 K).", "Measured: mean speed of sound 5.307 km/s (measured elastic constants).", "Measured: shear modulus 64.2 GPa (danburite, single crystal, 298 K, isotropic average).", "Measured: shear modulus 64.2 GPa (danburite, single crystal, 298 K, isotropic aggregate value)."], "structure": {"cell": {"a": 8.038, "b": 7.734, "c": 8.773}, "sites": [["Ca", "4c", 0.1146, 0.25, 0.0769], ["Si", "8d", 0.0531, 0.0556, 0.6925], ["B", "8d", 0.2418, 0.0794, 0.4195], ["O", "4c", 0.3168, 0.25, 0.4288], ["O", "4c", 0.4859, 0.25, 0.8366], ["O", "8d", 0.1009, 0.0786, 0.3142], ["O", "8d", 0.126, 0.0423, 0.865], ["O", "8d", 0.1935, 0.0035, 0.5681]], "relaxed_in": "r²SCAN", "starting_structure": "a measured one from the Crystallography Open Database"}, "ground_state": {"method": "r²SCAN", "program": "dft", "energy_above_hull_meV_per_atom": 0, "magnetic_order": "none"}, "run_times": {"this_property": ["r²SCAN relaxation in a fixed cell for the elastic constants, 3 runs (52 atoms, 36 k-points): from 89 s (5 steps) to 3.2 min (6 steps) on 4 vCPUs (Intel Xeon), summing to 7.4 min.", "r²SCAN relaxation in a fixed cell for the elastic constants, 2 runs (52 atoms, 36 k-points): 3 s (2 steps) and 4 s (5 steps) on one H100 GPU.", "r²SCAN relaxation in a fixed cell for the elastic constants, 2 runs (52 atoms, 36 k-points): 21 s (5 steps) and 22 s (6 steps) on 16 vCPUs (AMD EPYC).", "Together these used 41 vCPU-minutes and 7 s of an H100."]}}